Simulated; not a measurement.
{"formula": "TlSnSbBr6", "space_group": "P4_2nm", "property": "Mössbauer parameters", "of": {"nucleus": "121Sb"}, "method": {"name": "r²SCAN+rVV10", "program": "dft", "known_error": "In our tests its isomer shifts missed 16 measured ones by 0.5 mm/s on average, and its quadrupole couplings missed 83 measured ones of various elements, three of them Sb's, by 10% in the median."}, "notes": ["The parameters are for atoms at rest. Velocities are for the γ ray of 37.13 keV. The coupling is eQVzz, for the ground level's tabulated quadrupole moment Q of −543 mb (Stone, IAEA, INDC(NDS)-0833, 2021).", "The isomer shift is against InSb, from the density at the nucleus by a straight line that is fitted to the measured shifts of 16 sites. In our tests that line put InSb itself at +0.47 mm/s, and not at zero. How well it ranks similar crystals hasn't been tested.", "Spin–orbit coupling is left out, which can move the gradients at and beside Tl, Sn and Sb. In our tests it moved some heavy elements' by next to nothing, and Bi's in Bi₂Se₃ by over half.", "The remaining notes are on the crystal's structure and ground state.", "Without spin–orbit coupling, the gap in r²SCAN+rVV10 of a halide of Tl or Pb is typically about 10% too narrow.", "With spin–orbit coupling a gap in r²SCAN+rVV10 is usually too narrow, so it needn't be nearer the real one than the gap without."], "structure": {"cell": {"a": 7.191, "c": 12.819}, "sites": [["Tl", "2a", 0, 0, 0], ["Sn", "2a", 0, 0, 0.3264], ["Sb", "2a", 0, 0, 0.6662], ["Br", "4c", 0.1827, 0.1827, 0.5006], ["Br", "4c", 0.2101, 0.2101, 0.8113], ["Br", "4c", 0.2267, 0.2267, 0.1758]], "relaxed_in": "r²SCAN+rVV10", "starting_structure": "a calculated one from the Alexandria database"}, "values": {"sites": {"Sb": {"isomer_shift_mm_per_s": -9.34, "quadrupole_coupling_mm_per_s": 1.91, "Vzz_1e21_V_per_m2": -4.35, "asymmetry": 0.48, "Vzz_axis": "at right angles to c (towards a neighbouring Br)"}}}, "ground_state": {"method": "r²SCAN+rVV10", "program": "dft", "energy_above_hull_meV_per_atom": 81, "magnetic_order": "none"}, "notes_on_the_results": {"notes": ["By Löwdin's projections, Sb's valence shell holds 1.95 s and 2.12 p electrons, of which the p orbital along the axis of Vzz holds 0.72 electrons, and the two across it 0.70 each on average. These counts move charge from anions to cations, so they compare only between sites with like neighbours, and to about 0.03 electron. In our tests an imbalance of under 0.2 electron followed the gradient poorly. In a few test crystals an s electron was worth about −19 mm/s of shift, and a p electron +1."]}, "run_times": {"this_property": ["r²SCAN+rVV10 single point with electric field gradients (18 atoms, 64 k-points): 50 s on 4 vCPUs (Intel Xeon).", "r²SCAN+rVV10 single point (18 atoms, 64 k-points): 53 s on 4 vCPUs (Intel Xeon).", "Together these used 6.9 vCPU-minutes."]}}